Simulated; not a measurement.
{"formula": "SrHfO3", "space_group": "Pnma", "property": "each d shell's own U and V, and the gap and moments with them", "method": {"name": "linear response for U and V in r²SCAN, starting from the crystal as relaxed in r²SCAN", "program": "dft", "settings": {"element": "Hf"}, "run_in": "r²SCAN+U+V", "as_run": ["The DFT code calculated U and V by linear response in r²SCAN, without spin and with no atom moved, and repeated that until they were self-consistent."], "by_quantity": ["band gap: r²SCAN with its own U and V"], "in_general": "U, the repulsion within a d shell, and V, that with the ligands' p shells, come from their occupations' response to shifted levels, self-consistently in r²SCAN, on the ground state's structure and magnetic order. A U belongs to its functional and orbitals, here the 2+ ions'. Gaps missed measured ones by 0.4 eV on average in chlorides, bromides and chalcogenides, and 1 in oxides. MnF₂'s is over 3 eV too narrow. The DFT code calculates the states, their responses and each U and V. Our own scripts take means, gaps and orbitals' shares from its outputs, and the middle of any V that it gives only as a range.", "caveats": ["U and V are calculated, but the orbitals on which they act were chosen here partly for giving gaps nearer to some measured ones, perhaps including this crystal's."]}, "notes": ["The DFT code calculated U and V by linear response in r²SCAN, without spin and with no atom moved, and repeated that until they were self-consistent."], "values": {"mean_U_by_linear_response_in_r²SCAN_in_eV": 3.15, "mean_V_to_the_ligands_by_linear_response_in_r²SCAN_in_eV": 1.14, "band_gap_by_r²SCAN+U+V_in_eV": 5.64, "band_gap_by_r²SCAN+U_with_its_own_U_and_no_V_in_eV": 5.46, "largest_moment_of_an_atom_by_r²SCAN+U+V_in_μB": 0}, "structure": {"cell": {"a": 5.798, "b": 8.164, "c": 5.768}, "sites": [["Sr", "4c", 0.0264, 0.25, 0.4943], ["Hf", "4a", 0, 0, 0], ["O", "4c", 0.4849, 0.25, 0.5694], ["O", "8d", 0.2176, 0.5365, 0.7175]], "relaxed_in": "r²SCAN", "starting_structure": "a calculated one from the Materials Project"}, "notes_on_the_results": {"notes": ["U: Hf 3.15 eV. V: Hf–O 1.14 eV at 2.08 Å.", "Raising the d levels of one Hf atom drives electrons out of its shell at 0.233 per eV with the potential held, and at 0.145 once the other electrons have responded. U is roughly the difference of those two rates' reciprocals.", "Occupations of the natural d orbitals, out of 1: Hf, 1.96 electrons, 0.26 × 2, 0.15 × 3 of each spin.", "Band gap: U and V give 5.64 eV, the same U alone gives 5.46 eV, and plain r²SCAN gives 4.77 eV.", "Within 0.3 eV of the k-mesh's band edges, the valence band is 96% O p, and the conduction band 86% Hf d. Here d is counted on the 2+ ions' orbitals."]}, "run_times": {"this_calculation": ["r²SCAN+U+V self-consistent Hubbard parameters by DFPT with ground states and bands (20 atoms, 2×2×2 k-mesh, 2-point q-mesh): 5.2 min on 16 vCPUs (Intel Xeon)."]}}